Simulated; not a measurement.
{"formula": "CuMgPt2O6", "space_group": "Cmmm", "property": "altermagnetism and spin splitting", "method": {"name": "r²SCAN+U (U = 3 eV on Cu)", "program": "dft", "known_error": "Its classing of a given order agreed with a second analysis for all 137 antiferromagnets in our tests, so it is as sure as the calculated order and structure."}, "notes": ["The values leave out spin–orbit coupling.", "The remaining notes are on the crystal's structure and ground state.", "In our tests on ten oxides and oxychlorides of divalent Cu, the gap in r²SCAN with a U missed measured ones by 0.4 eV on average, and was from 1.0 too narrow to 0.4 too wide.", "r²SCAN+U can choose the wrong magnetic order, or give one to a crystal that really has none.", "Where Cu is beyond divalent, the gap and the moments can be false: r²SCAN with a U gave both to LaCuO₃, whose films are paramagnetic metals (Wang et al., arXiv:2504.07369, 2025)."], "values": {"is_altermagnet": false, "largest_spin_moment_within_a_sphere_μB": 0.6}, "structure": {"cell": {"a": 6.982, "b": 9.864, "c": 3.149}, "sites": [["Cu", "2a", 0, 0, 0], ["Mg", "2b", 0.5, 0, 0], ["Pt", "4f", 0.25, 0.25, 0.5], ["O", "4j", 0, 0.3542, 0.5], ["O", "8p", 0.2042, 0.1271, 0]], "relaxed_in": "r²SCAN+U (U = 3 eV on Cu)", "starting_structure": "a guess, made by putting other elements into another crystal's structure, and relaxing or resizing it with learned potentials"}, "ground_state": {"method": "r²SCAN+U", "program": "dft", "energy_above_hull_meV_per_atom": 0, "magnetic_order": "antiferromagnetic"}, "notes_on_the_results": {"notes": ["In the calculated order, spins are opposed in all of the Cu–Cu pairs at 3.15 Å. The real crystal's pattern can be another.", "It isn't an altermagnet, since a translation takes one spin's atoms to the other's, which makes the two spins' bands the same at every k-point. None of the orders that were searched is one."]}}